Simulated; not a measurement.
{"formula": "Co2PS3", "space_group": "P2_1", "property": "plasma frequency and Fermi velocity", "method": {"name": "r²SCAN", "program": "The DFT code and BoltzTraP2 26.3.1", "known_error": "In our tests on 28 metals, its plasma frequencies missed the measured ones by 13% in the median and were mostly too high, most of all in the magnets Fe and FeSn, at 1.7 and 2.6 times the measured."}, "notes": ["BoltzTraP2 interpolated the bands from 7226 irreducible k-points. The sums over the Fermi surface are at 300 K, without spin–orbit coupling. The plasma frequency is Drude's, unscreened. All electrons are taken to have one mean free path λ, which isn't calculated. Correlations that make electrons heavier are left out.", "These are the figures of the magnetic order that is given, and can change much with that order.", "The remaining notes are on the crystal's structure and ground state.", "Without a U, r²SCAN can turn an insulating sulfide or selenide with moments into a metal, as r²SCAN did GaV₄S₈ in our tests, though most such metals had no gap in HSE06 either.", "r²SCAN can give a metal moments that are too large, or that the real one lacks, and can choose the wrong order."], "structure": {"cell": {"a": 5.414, "b": 5.465, "c": 5.506, "beta": 90.76}, "sites": [["Co", "2a", 0.0005, 0, 0.2455], ["Co", "2a", 0.496, 0.5036, 0.2489], ["P", "2a", 0.1115, 0.6172, 0.1341], ["S", "2a", 0.1115, 0.8893, 0.6377], ["S", "2a", 0.383, 0.1143, 0.1395], ["S", "2a", 0.3847, 0.3915, 0.6419]], "relaxed_in": "r²SCAN", "starting_structure": "a calculated one from the Materials Project"}, "values": {"plasma_frequency_eV": 1.54, "rms_fermi_velocity_1e5_m_per_s": 2.35, "resistivity_times_mean_free_path_1e-16_ohm_m2": 55.8, "lowest_plasma_frequency_eV": 0.96, "highest_plasma_frequency_eV": 1.8, "resistivity_times_mean_free_path_along_best_axis_1e-16_ohm_m2": 42.8, "resistivity_times_mean_free_path_along_worst_axis_1e-16_ohm_m2": 110, "spin_polarisation_of_current_percent": 100}, "ground_state": {"method": "r²SCAN", "program": "dft", "energy_above_hull_meV_per_atom": 36, "magnetic_order": "ferromagnetic"}, "notes_on_the_results": {"notes": ["The plasma frequency is 1.80 eV along b, 1.71 at 13° from the normal to the ab plane and 0.96 at 13° from a, with a root mean square of 1.54.", "The resistivity times λ is 42.8 × 10⁻¹⁶ Ω m² along b, 46.9 at 18° from the normal to the ab plane and 110 at 18° from a, with a harmonic mean of 55.8.", "The mean plasma frequency is 1.54 eV for the majority spin and 0.00 eV for the minority spin, which add in squares. In these sums the two spins have 0.22 and 0.00 states per eV and atom. With one relaxation time, the current's spin polarisation is 100%, in favour of the majority spin."]}, "run_times": {"this_property": ["r²SCAN single point with band energies, 22 runs (12 atoms, 588 k-points, spin-polarised): from 39 s (bands at 134 k-points) to 88 s (bands at 723 k-points) on 16 vCPUs (AMD EPYC), summing to 24 min.", "BoltzTraP2, band interpolation and Boltzmann transport, 4 runs (12 atoms, 7 bands): from 3 s (134 irreducible k-points) to 35 s (2,610 irreducible k-points) on 4 vCPUs (AMD EPYC), summing to 46 s.", "BoltzTraP2, band interpolation and Boltzmann transport (12 atoms, 7 bands, 7,226 irreducible k-points): 2.2 min on 32 vCPUs (AMD EPYC).", "Together these used 7.7 vCPU-hours."]}}